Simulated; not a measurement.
{"fragment": "cyclo[CH(O)CH2CH2CHCHCH2CH2CH]", "formula": "C8H12O", "face": "Pt(111)", "about": "Part of a network of reactions for the thermal atomic layer deposition of Pt on itself. The slab was cut from the crystal at rev-vdW-DF2's lattice (a = 3.954 Å), and is 6.8 Å thick, with its lowest 50% of atoms held. In rev-vdW-DF2's tests of this slab with Cl, CO and an adatom, a finer k-mesh than the energies' moved an energy of adsorption by up to 0.02 eV (1.5%), a wider cell (where the site was the same) by 0.03 eV (1.7%), and more held layers by 0.04 eV (2.7%), where the percentages are of those energies' mean size.", "method": "Plane-wave PAW DFT. rev-vdW-DF2 made the structures and vibrations, from starts that learned potentials proposed, and r²SCAN+rVV10, optB88-vdW and RPBE are single points on those structures. optB88-vdW is close kin to rev-vdW-DF2, so their agreement shows little, and RPBE has no dispersion, so it binds large fragments too weakly. A star marks what is adsorbed. Each fragment is alone in its cell on a clean face, where a film that grows is crowded and rough. Energies are electronic, with no zero-point energy unless they say so. The slab is Pt76, with its lowest 38 atoms held, in a cell of 1.29 nm² by 25 Å, with a dipole correction. Its k-mesh is 2×2 shifted for structures and 3×3 shifted for energies, which are extrapolated from a Gaussian smearing of 0.2 eV. Each energy had a search for lower electronic states. rev-vdW-DF2's also tested for a magnet, and the other methods have spin only where it found one. Free molecules and solids were relaxed in rev-vdW-DF2 too, in cells and meshes of their own, and each method has one cutoff for them and the slab. Atoms count as bonded within 1.22 times the sum of their covalent radii plus 0.1 Å, and hollows of different stacking aren't told apart. Wavenumbers are with the slab held still, so by the reduced mass the stretch of a bond to one of its atoms is too low, by up to about half where that atom is much the lighter.", "search": "The learned potential PET-MAD relaxed 112 starts, which were made by docking it at random sites. It then tried 96 changes to the lowest. Another learned potential relaxed 144 more starts. DFT relaxed 5 of the proposed structures.", "known_errors": ["Against 9 binding energies of H, O and small molecules on Ru, Rh and Ir, derived from measurements, the mean absolute error was 0.33 eV (29% of the mean size) in rev-vdW-DF2, 0.49 (43%) in r²SCAN+rVV10, 0.33 (29%) in optB88-vdW and 0.29 (25%) in RPBE. In rev-vdW-DF2, all of them were too strong. RPBE's error is mostly that of NH₃ and two alkanes, which it binds too weakly or not at all. In rev-vdW-DF2, 7 differences between them of over 0.2 eV (0.61 on average) were 25% off, and 100% had the right sign. So rev-vdW-DF2 missed our pass mark (0.2 eV and 25%, with differences under 50% off and 85% right in sign). Trends between faces are barely tested. No measured case had a halogen, a precursor or a large ligand, or was on Mo or a compound.", "A random 75 early fragments were searched again, about three times as hard and from another seed. In rev-vdW-DF2 that found a state over 0.1 eV lower (3% of a mean formation energy) in 6 of them, by at most 0.8 eV. The larger ones among them had had about 50 to 65 starts on PET-MAD, where later ones have 112."], "first_starts_that_became_something_else_on_PET-MAD": {"cyclo[C(O)CH2CH2CHCHCH2CH2CH]* + H*": 16, "[CH]1[CH][CH2][CH2][CH]2[O][CH]2[CH2][CH2]1*": 14, "[O][CH]1[CH2][CH2][CH]2[CH][CH2][CH2][CH]12*": 3, "cyclo[C(O)CH2CH2CH2CHCHCH2CH2]*": 3, "others": 11}, "formation_energy_eV": {"reaction": "H2O(g) + 8 CH4(g) → cyclo[CH(O)CH2CH2CHCHCH2CH2CH]* + 11 H2(g)", "rev-vdW-DF2": 7.3, "r²SCAN+rVV10": 7.82, "optB88-vdW": 7.27, "RPBE": 10.89, "range": "3.62 eV, 44% of their mean size (0.55 eV without RPBE)", "signs": "agree"}, "in_rev-vdW-DF2": {"bonded": "O to 1 Pt; C to 1 Pt (×3)", "bonds_to_the_slab_Å": {"O1–Pt(s)": [2.03], "C4–Pt(s)": [2.09], "C12–Pt(s)": [2.14], "C14–Pt(s)": [2.12]}, "own_bonds_Å": {"O1–C2": 1.42, "C2–C4": 1.52, "C4–C6": 1.52, "C6–C9": 1.53, "C9–C12": 1.51, "C12–C14": 1.51, "C14–C16": 1.54, "C2–C19": 1.54, "C16–C19": 1.53}, "bader_charge_e": -0.22, "bader_charges_e": {"O1": -0.87, "C2": 0.51, "C4": -0.07, "C6": 0.03, "C9": 0.05, "C12": -0.04, "C14": -0.05, "C16": 0.04, "C19": 0.02}, "work_function_eV": {"clean": 5.95, "with_it": 4.9}, "d_band_centre_of_the_bonded_atoms_when_clean_eV": -2.18, "largest_move_of_a_slab_atom_Å": 0.23, "wavenumbers_cm-1": "89 119 121 174 233 251 291 301 322 347 385 404 467 500 541 559 592 634 719 767 807 811 850 901 926 932 983 986 1000 1021 1079 1096 1110 1118 1150 1187 1204 1211 1239 1251 1260 1263 1287 1316 1330 1339 1345 1351 1374 1399 1430 2563 2634 2735 2781 2876 2885 2892 2910 2934 2954 2963 2966", "poses_and_their_eV_above_it_on_the_structures_mesh": [["O to 1 Pt; C to 1 Pt (×3)", 0.0], ["O to 2 Pt; C to 1 Pt (×3)", 0.04], ["O to 1 Pt; C to 1 Pt (×3)", 0.08], ["O to 2 Pt; C to 1 Pt (×3)", 0.18], ["O to 2 Pt; C to 1 Pt (×3)", 0.2]], "structure_Å": "O1 0.00 0.00 2.13; C2 0.05 -1.29 2.73; H3 0.41 -1.10 3.77; C4 1.13 -2.14 2.07; H5 1.95 -1.39 1.93; C6 1.82 -3.25 2.84; H7 2.74 -3.50 2.25; H8 2.20 -2.81 3.78; C9 1.13 -4.58 3.18; H10 0.64 -4.49 4.17; H11 1.91 -5.34 3.31; C12 0.08 -5.14 2.24; H13 -0.04 -6.22 2.43; C14 -1.29 -4.50 2.22; H15 -2.03 -5.30 2.39; C16 -1.64 -3.34 3.17; H17 -2.73 -3.41 3.32; H18 -1.19 -3.59 4.15; C19 -1.37 -1.87 2.86; H20 -1.90 -1.26 3.62; H21 -1.92 -1.61 1.91; Pt(s) 0.13 0.20 0.12; Pt(s) 0.56 -2.59 0.11; Pt(s) 0.77 -5.35 0.22; Pt(s) -1.74 -4.23 0.17"}, "run_times": ["a search for a fragment's poses with the learned potential PET-MAD (97 atoms): 681 s on 16 vCPUs (AMD EPYC).", "relaxations with a learned potential, and not DFT (97 atoms): 10 s on one shared H100.", "rev-vdW-DF2 relaxation of a slab, 6 runs (76 to 97 atoms): 85 to 227 s each on 16 vCPUs (AMD EPYC, Intel Xeon).", "rev-vdW-DF2 single point on a slab, with a search for lower electronic states, 4 runs (76 to 97 atoms): 26 to 956 s each on 16 vCPUs (AMD EPYC, Intel Xeon).", "r²SCAN+rVV10 single point on a slab, with a search for lower electronic states, 2 runs (76 to 97 atoms): 201 to 281 s each on 16 vCPUs (AMD EPYC).", "optB88-vdW single point on a slab, with a search for lower electronic states, 2 runs (76 to 97 atoms): 106 to 120 s each on 16 vCPUs (AMD EPYC, Intel Xeon).", "RPBE single point on a slab, with a search for lower electronic states, 2 runs (76 to 97 atoms): 55 to 88 s each on 16 vCPUs (AMD EPYC, Intel Xeon).", "rev-vdW-DF2 force constants of an adsorbate by finite differences in the DFT code, 4 runs (97 atoms): 706 to 1,531 s each on 16 vCPUs (AMD EPYC, Intel Xeon)."]}